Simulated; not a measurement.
{"formula": "Gd4Ga2O9", "space_group": "P2_1/c", "property": "orbital make-up of the electronic states", "method": {"name": "r²SCAN, with Löwdin's projections of the states", "program": "our DFT code", "known_error": "In our tests on 61 crystals, our DFT code and VASP agreed within 0.05 eV on a centre and 1 point on a share nine times in ten, but another choice of orbitals often changes a share by 10 to 60% of itself, and typically moves a centre by 0.1 eV, or by 0.3 for an early metal's d and 0.7 for a metal's p."}, "notes": ["Our DFT code projects the states on free atoms' orbitals, made orthogonal by Löwdin's method, and our own script averages over energy, so counts and shares are approximate.", "A shell's centre is the mean energy of the middle 80% of its filled states, over all its element's atoms, and its marks are the means around their 10% and 90% points. Its count includes its share of the bonds, so a formally empty shell has one too.", "What a shell has below the lowest energy that is counted, as in the 2s bands of N, O and F, is left out, so its count can be short.", "r²SCAN puts Gd's filled 4f states about 3 eV too high, and its empty ones too low.", "Energies are from the valence-band top, and states are counted down to −12 eV, or −17 for Ga 4s. A shell may have gaps between its marks, so its centre is a mean and needn't be a level. Weight in a distant band can pull a mark far out, and the centre too.", "The shares of the highest filled and the lowest empty state are means over any states that are degenerate with them. Those within 0.3 eV can differ, since a flatter band nearby can outweigh that state.", "The d shell of Gd is wide enough to take in part of the neighbours' states, so its weight in the filled states can be too high.", "These states are calculated without spin–orbit coupling, which would split Gd 4f.", "The remaining notes are on the crystal's structure and ground state.", "The gap in r²SCAN is typically 20 to 30% too narrow, by our tests.", "r²SCAN can choose the wrong magnetic order, or give one to a crystal that really has none."], "caution": "Some of these results are doubtful; see the notes after them.", "structure": {"cell": {"a": 7.505, "b": 10.684, "c": 11.408, "beta": 108.21}, "sites": [["Gd", "4e", 0.0839, 0.1156, 0.4093], ["Gd", "4e", 0.235, 0.6141, 0.7175], ["Gd", "4e", 0.2756, 0.0953, 0.8021], ["Gd", "4e", 0.4083, 0.631, 0.0593], ["Ga", "4e", 0.0851, 0.6777, 0.3877], ["Ga", "4e", 0.4488, 0.1725, 0.122], ["O", "4e", 0.0226, 0.5221, 0.3224], ["O", "4e", 0.0342, 0.2285, 0.7487], ["O", "4e", 0.1153, 0.7378, 0.5422], ["O", "4e", 0.189, 0.0044, 0.6048], ["O", "4e", 0.317, 0.2365, 0.9726], ["O", "4e", 0.32, 0.7314, 0.3848], ["O", "4e", 0.335, 0.0016, 0.3923], ["O", "4e", 0.4326, 0.0052, 0.142], ["O", "4e", 0.4773, 0.2417, 0.7675]], "relaxed_in": "r²SCAN", "starting_structure": "a calculated one from the Materials Project"}, "values": {"filled_shells": {"Gd 5d": {"electrons_per_atom": 1.1, "centre_eV": -2.16, "lower_mark_eV": -3.7, "upper_mark_eV": -0.8}, "Gd 4f": {"electrons_per_atom": 7.1, "centre_eV": -2.04, "lower_mark_eV": -2.4, "upper_mark_eV": -1.3}, "Ga 4s": {"electrons_per_atom": 0.5, "centre_eV": -5.3, "lower_mark_eV": -11.8, "upper_mark_eV": -3.4}, "Ga 4p": {"electrons_per_atom": 0.8, "centre_eV": -2.95, "lower_mark_eV": -3.7, "upper_mark_eV": -1.4}, "O 2p": {"electrons_per_atom": 4.9, "centre_eV": -1.69, "lower_mark_eV": -3.6, "upper_mark_eV": -0.4}}, "shares_within_0.3_eV_of_the_valence_band_top_percent": {"O 2p": 84, "Gd 4f": 10, "Gd 5d": 2, "the rest": 3}, "shares_within_0.3_eV_of_the_conduction_band_bottom_percent": {"Ga 4s": 12, "O 2p": 11, "Ga 4p": 6, "Gd 4f": 5, "Gd 5d": 4, "the rest": 62}, "shares_of_the_highest_filled_state_percent": {"O 2p": 88, "Gd 4f": 8, "Gd 5d": 1, "the rest": 3}, "shares_of_the_lowest_empty_state_percent": {"Ga 4s": 12, "O 2p": 9, "Ga 4p": 4, "Gd 5d": 3, "Gd 4f": 2, "the rest": 69}}, "ground_state": {"method": "r²SCAN", "program": "our DFT code", "energy_above_hull_meV_per_atom": 27, "magnetic_order": "antiferromagnetic", "kind_of_order_is_decided_in_this_method": false}, "notes_on_the_results": {"notes": ["The rest of the states lies in shells that aren't named, such as most elements' outer s, or in no orbital, as between the atoms. At the conduction-band bottom it is so large that the named shells are a poor description. Most metals' empty p shells aren't projected on, so their neighbours' counts and shares take in part of that weight.", "The remaining notes are on the crystal's structure and ground state.", "The magnetic order is undecided, since the lowest states are too close to rank with confidence."]}, "run_times": {"this_property": ["Our DFT code, r²SCAN single point with density of states (60 atoms, 36 k-points, 240-point k-mesh for the density of states, spin-polarised): 44 min on 16 vCPUs (AMD EPYC)."]}}